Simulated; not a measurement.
{"formula": "Sr2DyNbO6", "space_group": "P2_1/c", "property": "large polarons", "method": {"name": "r²SCAN, by Fröhlich's model and Feynman's solution of it, from the band masses, the Born charges and the vibrations at Γ", "program": "our DFT code", "known_error": "In our tests on six simple semiconductors and halides, the electrons' coupling lay within 20% of the value that follows from measurements in five (listed by Devreese, arXiv:cond-mat/0004497) and was half of it in CuCl (whose measured phonon we took from memory), and holes, edges of d or f bands and compounds of Pb, Bi or Po weren't tested; none of those tests used our PAW files with 4f in the core."}, "notes": ["With 4f held in the core, the band edges are those of the other electrons, and the real crystal may have a 4f level between them.", "Masses are in electron masses, at the polar phonons' energy from each band edge, and α is the Fröhlich coupling. The model leaves out short-range forces, which can trap a carrier whatever its α.", "Here k is in the reciprocal vectors of the cell that is given.", "The remaining notes are on the crystal's structure and ground state.", "Dy is calculated as trivalent, with its 4f electrons held in the core, so their moment and levels are left out. Its PAW file is pslibrary's, regenerated with an added f projector that was set by agreement with VASP.", "The gap in r²SCAN is usually too narrow, but the 4f levels that are left out, above all Pr's and Tb's, can really lie inside a wide gap, and make the real one narrower still."], "structure": {"cell": {"a": 5.806, "b": 5.887, "c": 10.067, "beta": 125.01}, "sites": [["Sr", "4e", 0.2583, 0.0375, 0.7496], ["Dy", "2a", 0, 0, 0], ["Nb", "2d", 0.5, 0, 0.5], ["O", "4e", 0.1837, 0.0243, 0.2654], ["O", "4e", 0.2676, 0.6968, 0.0416], ["O", "4e", 0.351, 0.2253, 0.0453]], "relaxed_in": "r²SCAN", "starting_structure": "a calculated one from the Open Quantum Materials Database"}, "values": {"electron_frohlich_coupling": 2.78, "electron_polaron_binding_meV": 203, "electron_polaron_mass_m_e": 1.8, "hole_frohlich_coupling": null, "hole_polaron_binding_meV": null, "hole_polaron_mass_m_e": null, "mean_longitudinal_polar_phonon_meV": 70}, "ground_state": {"method": "r²SCAN", "program": "our DFT code", "energy_above_hull_meV_per_atom": 0, "magnetic_order_without_4f_moments": "none"}, "notes_on_the_results": {"notes": ["ε∞ is 4.25 and ε₀ is 31.7, and 1/ε∞ − 1/ε₀, as a mean over directions, is 0.203. The longitudinal polar modes that screen most lie between 36 and 87 meV.", "Electrons, at Γ: the conductivity mass is 1.0, and α uses ⟨√m⟩² = 0.93. Summed over the polar modes, α is 2.78, and with a mean phonon of 70 meV the length √(ħ/2mω) is 7.6 Å. The polaron is bound by 203 meV, and its mass is 1.8. Another valley at the zone-boundary point k = (0.5, 0.5, −0.5), 0.13 eV further from the gap, is left out.", "Holes, at a point near k = (0.17, 0, −0.33): the conductivity mass is 6.3, and α uses ⟨√m⟩² = 8.8. Summed over the polar modes, α is 8.57, and with a mean phonon of 70 meV the length √(ħ/2mω) is 2.5 Å. The polaron is bound by 754 meV, and its mass is 320. By direction and band, the masses run from about 2.7 to 21 or more, so one mass stands for them only roughly. The polaron's binding and mass are unsure, since so strongly coupled a carrier may well trap itself and hop, which a large polaron's model doesn't describe. The conductivity mass and the polaron's mass are unsure, since they depend on how the band is interpolated and averaged between the calculated directions. None of these numbers for the holes counts as a value, since in r²SCAN another valley at a point near k = (0.18, 0, −0.03), or a flat stretch of the band, lies within 0.05 eV of their edge, and the model leaves that out.", "Each band within 0.12 eV of an edge is calculated out to 0.4 Å⁻¹ from it, and interpolated smoothly between the calculated directions. The conductivity mass is from the carriers' mean squared speed in those bands, by Boltzmann's weights. Their kT is set to two fifths of the phonons' energy, so that a parabolic band's current would be carried at that energy.", "For the coupling and the range of masses, a band is taken as a parabola in each direction, which understates α and the polaron's mass where it flattens further out. Where it doesn't reach the phonons' energy, the parabola is fitted where it comes nearest to that, and is rough. In the coupling, a split-off band counts by its Boltzmann factor at 300 K, or is left out if it's over 0.04 eV away and flat in some direction. A polaron's mass is the conductivity mass times the factor that Feynman's whole solution gives for the ellipsoid that best fits its band."]}, "run_times": {"this_property": ["Our DFT code, r²SCAN DFPT Γ-point phonons, permittivity and Born charges with their ground state (20 atoms, 36 k-points, 144-point k-mesh for the field's response in a reduced basis): 8.5 min on 16 vCPUs (AMD EPYC).", "Our DFT code, r²SCAN single point with band energies, 4 runs (20 atoms, 36 k-points): from 7 s (bands at 30 k-points) to 19 s (bands at 105 k-points) on 16 vCPUs (AMD EPYC), summing to 56 s.", "Our DFT code, r²SCAN single point with band energies, 3 runs (20 atoms, 36 k-points): from 14 s (bands at 5 k-points) to 17 s (bands at 20 k-points) on 4 vCPUs (AMD EPYC), summing to 48 s.", "Together these used 2.6 vCPU-hours."]}}